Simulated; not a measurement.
{"formula": "GeSb2Te4", "space_group": "R3m", "property": "point defect", "of": {"defect": "As on Ge's site"}, "method": {"name": "r²SCAN+rVV10 supercell at one k-point, searched from several starting structures in PBEsol, corrected for its size, and set against HSE06's band edges", "program": "VASP 6.6.1, with our DFT code for the band edges and the permittivity, and pydefect 0.10.1 for the correction", "known_error": "Twenty donors' levels were 0.15 eV from measured ones on average, but the seven deeper than 0.1 eV were 0.4 off and the worst 1.4; formation energies were 0.5 eV off for Schottky and Frenkel pairs, nearly all in halides, and a like calculation of neutral oxygen vacancies was 0.8 eV off."}, "notes": ["Charges from +1 to −1 were calculated, in a supercell of 49 atoms whose images lie 11.2 Å apart. There, at one mean-value k-point, away from Γ, VASP relaxed eleven defect structures with PBEsol, and then, with r²SCAN+rVV10, the best at each charge that the defect held. A relaxation stops, often at its first step in the second functional, once it is predicted to gain under 4 meV more in the first or 8 meV in the second, and that gain is counted. One that runs out of steps may have up to 50 meV left. The size correction (after Kumagai and Oba) uses a static permittivity of 23 to 141 by axis, from our DFT code's perturbation theory with r²SCAN. That functional gives this crystal a direct gap of only 0.33 eV, so the permittivity is a rough one, from a coarse k-mesh that avoids the points of high symmetry.", "The remaining notes are on the crystal's structure and ground state.", "Without spin–orbit coupling, a narrow gap in r²SCAN+rVV10 of a compound of Sb, Te, Hg or Tl can be too wide as well as too narrow.", "With spin–orbit coupling a gap in r²SCAN+rVV10 is usually too narrow, so it needn't be nearer the real one than the gap without."], "caution": "Some of these results are doubtful; see the notes after them.", "structure": {"cell": {"a": 4.223, "c": 42.779}, "sites": [["Ge", "3a", 0, 0, 0], ["Sb", "3a", 0, 0, 0.2422], ["Sb", "3a", 0, 0, 0.4816], ["Te", "3a", 0, 0, 0.1081], ["Te", "3a", 0, 0, 0.3663], ["Te", "3a", 0, 0, 0.6164], ["Te", "3a", 0, 0, 0.8624]], "relaxed_in": "r²SCAN+rVV10", "starting_structure": "a calculated one from the Materials Project"}, "values": {"host_band_gap_eV": 0.4, "stable_charges": [1, -1], "further_charges_may_be_stable": true, "transition_levels": [{"charges": "+1/-1", "above_valence_band_eV": 0.3, "below_conduction_band_eV": 0.1}], "formation_energy_with_fermi_level_at_valence_band_top_eV": {"+1": 0.41, "-1": 1.02}, "formation_energy_with_fermi_level_in_mid_gap_eV": 0.61, "growth_for_these_energies": {"favours_the_defect": "most", "chemical_potentials_from_elements_at_0_K_eV": {"As": -0.11, "Ge": 0.0}, "in_equilibrium_with": ["the phases into which the crystal would decompose, in its place", "elemental Ge", "solid GeAs from the Materials Project"]}}, "ground_state": {"method": "r²SCAN+rVV10", "program": "our DFT code", "energy_above_hull_meV_per_atom": 17, "magnetic_order": "none"}, "notes_on_the_results": {"notes": ["Aligned by the mean electrostatic potential, HSE06's valence-band top lies 0.06 eV below r²SCAN+rVV10's, and its conduction-band bottom 0.08 eV above r²SCAN+rVV10's, whose gap is 0.26 eV with the supercell's settings. Spin–orbit coupling is left out, and may narrow that gap by up to a few tenths of an eV. Unless it is said below, a deep level stays put while those edges move, so its depth changes by that edge's shift.", "The level (+1/−1) takes more than one electron at once, but there the charge 0 lies 0.10 eV higher by a hydrogen-like estimate, so near that a negative U isn't shown.", "At a charge of +1, it has 6 Te at 2.69 to 3.39 Å, where Ge had 6 Te at 2.82 to 3.25 Å. At a charge of −1, it has 5 Te at 2.67 to 3.30 Å, where Ge had 6 Te at 2.82 to 3.25 Å (of which 1 Te is now 3.52 Å away).", "These energies put the crystal 17 meV per atom above its competing phases of other formulas, which is within the functional's error, so it is taken as level with them, which narrows the chemical potentials' range or fixes them.", "The level (+1/−1) lies so near the conduction-band bottom that the charge −1 may not be stable. Only the nearest neighbours are listed, so longer bonds may be left out.", "The remaining notes are on the crystal's structure and ground state.", "The crystal's relaxation moved far from the starting structure.", "Another structure of this formula, one from Alexandria in space group R-3m, lies 9 meV per atom below the crystal."]}, "run_times": {"this_property": ["Our DFT code, r²SCAN single point, 2 runs (7 atoms): 5 s (49 k-points) and 11 s (196 k-points) on 4 vCPUs (AMD EPYC).", "Our DFT code, r²SCAN single point with band energies, 7 runs (7 atoms): from 9 s (100 k-points, bands at 4 k-points) to 18 s (121 k-points, bands at 88 k-points) on 4 vCPUs (AMD EPYC), summing to 84 s.", "Our DFT code, HSE06 single point with band energies, 2 runs (7 atoms, 100 k-points): 30 min (bands at 3 k-points) and 34 min (bands at 5 k-points) on 16 vCPUs (AMD EPYC).", "Our DFT code, r²SCAN DFPT permittivity and Born charges with their ground state (7 atoms, 49 k-points): 7.0 min on 4 vCPUs (AMD EPYC).", "Our DFT code, r²SCAN DFPT Γ-point phonons with their ground state (7 atoms, 49 k-points): 7.3 min on 16 vCPUs (AMD EPYC).", "pydefect, finite-size charge corrections, 10 runs: 2 to 3 s each on 4 vCPUs, summing to 22 s.", "Its runs, timed or not, include those on the perfect crystal, and any on an element, but not those behind its hull of competing phases."]}}